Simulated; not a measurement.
{"formula": "CdNpF6", "space_group": "R-3", "property": "refractive index and optical absorption", "method": {"name": "r²SCAN by independent particles, moved to HSE06's gap, without excitons, local fields, phonons or spin–orbit coupling", "program": "dft", "known_error": "We have no test on magnets, and in our tests on 54 other crystals with direct gaps over 1.2 eV, it missed the refractive index measured below the gap by 3% on average."}, "notes": ["Spin–orbit coupling, which is left out, splits a partly filled f shell, and may change the gap and this spectrum markedly.", "The onsets share the error of HSE06's gap. We have no test on such magnets, and in our tests on four magnetic dioxides of actinides HSE06 missed the measured gap by 0.3 eV on average.", "Coordinates of k are in the reciprocal axes of the conventional cell.", "The remaining notes are on the crystal's structure and ground state.", "A partly filled 5f shell has several states in r²SCAN, and a calculation can end in one that is up to 0.1 eV per atom above the lowest, with another gap and another ranking of the magnetic orders.", "The ground state's moments on neptunium are the spins alone, without the orbital moments that spin–orbit coupling brings. The real moments on neptunium, and their order, may be quite different, or they may vanish.", "r²SCAN puts the filled 5f levels of neptunium too high and the empty ones too low, so the real gap may be much wider than r²SCAN's, as it was by 1.5 to 2 eV in our tests of three dioxides.", "With spin–orbit coupling a gap in r²SCAN is usually too narrow, so it needn't be nearer the real one than the gap without.", "r²SCAN can choose the wrong magnetic order, or give one to a crystal that really has none."], "caution": "Some of these results are doubtful; see the notes after them.", "structure": {"cell": {"a": 5.588, "c": 15.727}, "sites": [["Cd", "3a", 0, 0, 0], ["Np", "3b", 0, 0, 0.5], ["F", "18f", 0.0013, 0.3731, 0.2479]], "relaxed_in": "r²SCAN", "starting_structure": "a calculated one from the Alexandria database"}, "values": {"refractive_index_at_long_wavelengths": 1.49, "electronic_permittivity": 2.21, "refractive_index_at_589_nm": 1.5, "refractive_index_at_589_nm_by_polarisation": {"across c": 1.49, "along c": 1.51}, "birefringence_at_long_wavelengths": 0.012, "birefringence_at_589_nm": 0.012, "abbe_number": 70, "onset_of_direct_absorption_at_1_per_μm_eV": 4.43, "onset_above_band_gap_eV": 0.18, "onset_of_direct_absorption_at_10_per_μm_eV": 7.47, "direct_absorption_at_589_nm_per_μm": 0, "efficiency_of_an_ideal_solar_cell_0.5_μm_thick_by_direct_absorption_percent": 0.0}, "ground_state": {"method": "r²SCAN", "program": "dft", "energy_above_hull_meV_per_atom": 54, "magnetic_order": "ferromagnetic", "kind_of_order_is_decided_in_this_method": false}, "notes_on_the_results": {"notes": ["Every transition is moved up by 2.18 eV, which makes the least direct gap 4.25 eV, as in HSE06. That is also its band gap.", "The transition across r²SCAN's least direct gap, at the zone-boundary point k = (0, 0, 1.5), is forbidden or nearly so: its Kane energy 2|p|²/m is under 0.01 eV. No transition at that point up to 3.0 eV higher has a mean Kane energy of 1 eV.", "Up to 11 eV, the mean ε₂, smoothed by 0.1 eV, has peaks of 0.46 at 7.6 eV, 2.9 at 8.7 eV and 1.5 at 9.9 eV.", "The shift exceeds the gap that it corrects, so the strength of the absorption near the edge is uncertain. Where that absorption is strong, the index is uncertain too, even at long wavelengths. In a magnet one shift for all transitions is crude, and those within an ion's own shell, which colour many such crystals, are missing. With Np, spin–orbit coupling could lower the edge by anything from almost nothing to about 1.2 eV, and no value from this spectrum is corrected for that. If p, d or f levels of Np form a band edge, spin–orbit coupling mixes them, which can brighten a weak or forbidden transition, though not one that parity forbids. r²SCAN misplaces the f levels of Np, so the transitions from or to them are unreliable.", "The remaining notes are on the crystal's structure and ground state.", "The magnetic order is undecided, since the lowest states are too close to rank with confidence."]}, "run_times": {"this_property": ["HSE06 single point with band energies, 2 runs (8 atoms, 60 k-points, bands at 6 k-points, spin-polarised): 3.4 to 4.8 min each on 16 vCPUs (Intel Xeon).", "PBEsol+U single point, with its SCF unconverged (8 atoms, 3×3×3 k-mesh, spin-polarised): 41 s on 4 vCPUs (Intel Xeon).", "PBEsol+U single point, 2 runs (8 atoms, 3×3×3 k-mesh, spin-polarised): 8 to 70 s each on 4 vCPUs (Intel Xeon).", "PBEsol+U search for the lowest filling of the orbitals (8 atoms, 3×3×3 k-mesh, spin-polarised, light settings): 89 s on 4 vCPUs (Intel Xeon).", "r²SCAN single point with independent-particle optics, 2 runs (8 atoms, 294 k-points, spin-polarised): 3.1 min (1 k-point for the optics, 25 empty bands) and 7.3 min (41 empty bands, k·p interpolation between the k-points) on 16 vCPUs (Intel Xeon).", "Together these used 5.2 vCPU-hours."]}}